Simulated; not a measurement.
{"step": "CH3N* → CH2N* + H*", "face": "Mo(111)", "about": "Part of a network of reactions for the thermal atomic layer deposition of Mo on itself. The slab was cut from the crystal at rev-vdW-DF2's lattice (a = 3.149 Å), and is 9.7 Å thick, with its lowest 50% of atoms held. In rev-vdW-DF2 its surface energy is 8% above that of the lowest face that was tried, (110). In rev-vdW-DF2's tests of this slab with Cl, CO and an adatom, a finer k-mesh than the energies' moved an energy of adsorption by up to 0.03 eV (1.5%), a wider cell (where the site was the same) by 0.010 eV (0.6%), and more held layers by 0.06 eV (3.7%), where the percentages are of those energies' mean size.", "method": "Plane-wave PAW DFT in our DFT code. rev-vdW-DF2 made the structures and vibrations, from starts that learned potentials proposed, and r²SCAN+rVV10, optB88-vdW and RPBE are single points on those structures. optB88-vdW is close kin to rev-vdW-DF2, so their agreement shows little, and RPBE has no dispersion, so it binds large fragments too weakly. A star marks what is adsorbed. Each fragment is alone in its cell on a clean face, where a film that grows is crowded and rough. Energies are electronic, with no zero-point energy unless they say so. The slab is Mo84, with its lowest 42 atoms held, in a cell of 1.20 nm² by 25 Å, with a dipole correction. Its k-mesh is 2×2 shifted for structures and 3×3 shifted for energies, which are extrapolated from a Gaussian smearing of 0.2 eV. Each energy had a search for lower electronic states. rev-vdW-DF2's also tested for a magnet, and the other methods have spin only where it found one. Wavenumbers are with the slab held still, so by the reduced mass the stretch of a bond to one of its atoms is too low, by up to about half where that atom is much the lighter. Reactants and products are each at their lowest found, and apart, from runs that aren't among those timed here. Atoms count as bonded within 1.22 times the sum of their covalent radii plus 0.1 Å, and hollows of different stacking aren't told apart.", "search": "The learned potential PET-MAD began 18 scans and 40 guesses with the bonds half made, and refined the lowest, which it also tried at 24 other places. Another learned potential climbed from 32 copies of the lowest tops. DFT tried 2 of the lowest paths, and a lower one may exist. Moves between sites and conformers are taken to be faster than the step. One calculator jumped between all these structures, which is the likely cause of any warning on its trajectory's energy.", "known_errors": ["Against 15 barriers of small molecules on Ru, Rh, Ir and NiAl, derived from measurements (three are those of functionals that match molecular beams, one of them RPBE), the mean absolute error was 0.41 eV (46% of the mean size) in rev-vdW-DF2, 0.50 (55%) in r²SCAN+rVV10, 0.35 (39%) in optB88-vdW and 0.16 (18%) in RPBE. On average rev-vdW-DF2 put the 7 from the gas 0.56 eV (77%) too low, the 5 splittings on the surface 0.29 eV (31%) too low and the 3 recombinations 0.28 eV (22%) too high. In rev-vdW-DF2, 29 differences between them of over 0.2 eV (0.87 on average) were 58% off, and 86% had the right sign. So rev-vdW-DF2 missed our pass mark (0.2 eV and 25%, with differences under 50% off and 85% right in sign). RPBE met it. Trends between faces are barely tested. No measured case had a halogen, a precursor or a large ligand, or was on Mo or a silicide.", "A random 162 steps were searched again on PET-MAD alone, about three times as hard and from another seed. In rev-vdW-DF2 its top was over 0.1 eV lower (about 14% of a typical barrier) in 24, and that much higher in 11. Only 10 of the lower ones were converged saddles that lead to the products, and those were at most 0.5 eV lower.", "As a test of the program alone, VASP made r²SCAN+rVV10 single points on the same structures for 1099 steps of smaller fragments without spin. Its barriers differed from our DFT code's by a mean 0.004 eV (0.6% of their mean size), and by at most 0.03."], "outcome": "The top is a saddle that was converged on DFT's forces, with a negative curvature along its mode. DFT relaxations from its two sides gave the structures before and after it. Those could stop at 0.05 eV/Å, so either may be a shelf and no true minimum.", "top_above_the_reactants_eV": {"rev-vdW-DF2": 0.45, "r²SCAN+rVV10": 0.46, "optB88-vdW": 0.52, "RPBE": 0.52, "range": "0.07 eV, 14% of their mean size (0.07 eV without RPBE)"}, "reaction_energy_eV": {"rev-vdW-DF2": -0.24, "r²SCAN+rVV10": -0.29, "optB88-vdW": -0.22, "RPBE": -0.22, "range": "0.07 eV, 29% of their mean size (0.07 eV without RPBE)", "signs": "agree"}, "rates": {"about": "By transition-state theory, at kT/h over the highest in free energy of the top and the two sides, with no tunnelling, diffusion or count of equivalent paths. Where two fragments meet, a constant is per site, and is to be multiplied by both coverages. The adsorbate's atoms vibrate harmonically on a rigid slab, with imaginary modes and those under 50 cm⁻¹ raised to that, which understates the entropy of what is loosely bound.", "°C": [200, 300, 400], "forward": {"rev-vdW-DF2_zero_point_change_to_the_top_eV": -0.14, "rev-vdW-DF2_prefactor_over_the_top_at_300_°C_per_s": "1.2e+12", "log10_rate_constant_per_s": {"rev-vdW-DF2": [8.7, 9.3, 9.8], "r²SCAN+rVV10": [8.6, 9.2, 9.7], "optB88-vdW": [8.0, 8.7, 9.3], "RPBE": [8.0, 8.7, 9.2], "range": [0.7, 0.6, 0.6], "range_without_RPBE": [0.7, 0.6, 0.5]}}, "backward": {"rev-vdW-DF2_zero_point_change_to_the_top_eV": 0.0, "rev-vdW-DF2_prefactor_over_the_top_at_300_°C_per_s": "5.3e+12", "log10_rate_constant_per_s": {"rev-vdW-DF2": [5.4, 6.7, 7.6], "r²SCAN+rVV10": [4.7, 6.2, 7.1], "optB88-vdW": [4.9, 6.3, 7.3], "RPBE": [4.9, 6.3, 7.3], "range": [0.7, 0.5, 0.5], "range_without_RPBE": [0.7, 0.5, 0.5]}}}, "in_rev-vdW-DF2": {"apart": {"CH3N*": "N to 4 Mo", "CH2N*": "C to 1 Mo; N to 4 Mo", "H*": "H to 2 Mo"}, "along_the_path": {"before": {"eV_against_the_top_on_the_structures_mesh": -0.45, "parting_C1–H4_Å": 1.12, "bonded": "N to 4 Mo"}, "top": {"eV_against_the_top_on_the_structures_mesh": 0.0, "parting_C1–H4_Å": 1.53, "bonded": "C to 1 Mo; H to 1 Mo; N to 4 Mo"}, "after": {"eV_against_the_top_on_the_structures_mesh": -0.64, "parting_C1–H4_Å": 2.84, "bonded": "C to 1 Mo; H to 2 Mo; N to 4 Mo"}}, "at_the_top": {"bonds_to_the_slab_Å": {"C1–Mo(s)": [2.35], "H4–Mo(s)": [1.88], "N5–Mo(s)": [2.08, 2.15, 2.22, 2.26]}, "own_bonds_Å": {"C1–H2": 1.1, "C1–H3": 1.1, "C1–N5": 1.4}, "bader_charge_e": -1.16, "bader_charges_e": {"C1": 0.25, "H2": 0.04, "H3": 0.03, "H4": -0.18, "N5": -1.29}, "work_function_eV": {"clean": 4.27, "with_it": 4.03}, "d_band_centre_of_the_bonded_atoms_when_clean_eV": -0.17, "largest_move_of_a_slab_atom_Å": 0.19, "wavenumbers_cm-1": "1010i 196 262 366 397 441 568 851 1046 1083 1144 1399 1499 2894 2963", "structure_Å": "C1 0.00 0.00 1.68; H2 0.35 0.66 2.49; H3 -0.31 -0.99 2.04; H4 -1.46 0.19 1.24; N5 0.76 -0.01 0.50; Mo(s) -0.80 1.52 0.08; Mo(s) 0.07 -0.80 -1.37; Mo(s) 1.87 1.30 -0.68; Mo(s) 2.55 -1.30 0.00"}}, "run_times": ["a search for a fragment's poses with the learned potential PET-MAD (89 atoms): 122 s on 16 vCPUs (Intel Xeon).", "a search for a step's saddles with the learned potential PET-MAD (89 atoms): 709 s on 16 vCPUs (Intel Xeon).", "rev-vdW-DF2 search for a saddle and its ends in our DFT code, with the learned potential PET-MAD choosing the steps (89 atoms): 1,128 s on 16 vCPUs (AMD EPYC).", "rev-vdW-DF2 relaxation of a slab in our DFT code (84 atoms): 71 s on 16 vCPUs (Intel Xeon).", "rev-vdW-DF2 single point on a slab in our DFT code, with a search for lower electronic states, 3 runs (84 to 89 atoms): 55 to 929 s each on 16 vCPUs (AMD EPYC, Intel Xeon).", "r²SCAN+rVV10 single point on a slab in our DFT code, with a search for lower electronic states, 2 runs (84 to 89 atoms): 183 to 293 s each on 16 vCPUs (AMD EPYC, Intel Xeon).", "optB88-vdW single point on a slab in our DFT code, with a search for lower electronic states, 2 runs (84 to 89 atoms): 81 to 106 s each on 16 vCPUs (Intel Xeon).", "RPBE single point on a slab in our DFT code, with a search for lower electronic states, 2 runs (84 to 89 atoms): 168 to 197 s each on 16 vCPUs (Intel Xeon).", "searches for saddles and their ends with a learned potential, and not DFT (89 atoms): 13 s on one shared H100.", "rev-vdW-DF2 force constants of an adsorbate by finite differences in our DFT code (89 atoms): 2,366 s on 16 vCPUs (Intel Xeon)."]}